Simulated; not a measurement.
{"formula": "PtSi", "space_group": "Pnma", "property": "electron–phonon coupling and superconductivity", "method": {"name": "An attempt at harmonic phonons and their coupling to the electrons by linear response in r²SCAN, without spin–orbit coupling", "program": "dft", "known_error": "In our tests, several metals that have been made had an imaginary phonon in PBEsol, and of the 48 that didn't, three had one in r²SCAN."}, "structure": {"cell": {"a": 5.614, "b": 3.609, "c": 5.955}, "sites": [["Pt", "4c", 0.0065, 0.25, 0.194], ["Si", "4c", 0.3219, 0.25, 0.9176]], "relaxed_in": "r²SCAN", "starting_structure": "a measured one from the Crystallography Open Database"}, "values": {"electron_phonon_coupling_lambda": null, "superconducting_temperature_K": null}, "measured": ["The measured resistivity is 31 μΩ cm, at an unstated temperature, by four-point probe, on a film (Cleary et al., Journal of the Optical Society of America B, 2010).", "The measured superconducting critical temperature is 1.01 K, by electrical resistance, on a 100 nm film (Prest et al., arXiv:1405.4119, 2014).", "A measured resistivity includes scattering by defects, and in a magnet by spins."], "ground_state": {"method": "r²SCAN", "program": "dft", "energy_above_hull_meV_per_atom": 0, "magnetic_order": "none"}, "notes_on_the_results": {"notes": ["No value is given. In r²SCAN it has an imaginary harmonic phonon, of 3.7i meV at Γ. The crystal may distort, or be held by its atoms' own motion, or the functional may be wrong. A mode this small can also come from too few k-points. In that phonon, Pt has 77% of the atoms' mean square displacement and Si 23%. That displacement is 100% along b. Of the mean square motion between Pt and its nearest neighbours (Si), 7% is along the bonds and the rest across them. The run stops at the first plainly imaginary phonon, so any that it hadn't reached may be more so. Spin–orbit coupling is left out, which may matter with Pt."]}, "run_times": {"this_property": ["r²SCAN single point, 2 runs (8 atoms): 5 s (72 k-points) and 22 s (756 k-points) on 4 vCPUs.", "r²SCAN relaxation (8 atoms, 320 k-points, 2 steps): 5 s on 16 vCPUs (AMD EPYC).", "r²SCAN DFPT electron–phonon coupling with its ground state, Boltzmann resistivity and Eliashberg equations, stopped early after an imaginary phonon (8 atoms, 324 k-points, 12-point q-mesh): 5.0 min on 60 vCPUs (Intel Xeon).", "Together these used 5.0 vCPU-hours."]}}